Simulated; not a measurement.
{"formula": "InAsS3", "space_group": "Cmc2_1", "property": "point defect", "of": {"defect": "Gd on In's site"}, "method": {"name": "HSE06 supercell at one k-point, with the atoms held where r²SCAN+rVV10 left them after a search in PBEsol, and corrected for its size, with the 4f electrons of Gd held in the core, as many as Gd³⁺ has", "program": "VASP 6.6.1, with our DFT code for the band gap and the permittivities, and pydefect 0.10.1 for the correction", "known_error": "This sort of defect wasn't checked systematically, but donors' levels deeper than 0.1 eV were 0.3 eV from measured ones on average, and anion vacancies' 0.5 eV; any level at which the 4f shell of Gd gains or loses an electron is missing, and so is any charge that needs one."}, "notes": ["Charges from +2 to −2 were calculated, in a supercell of 50 atoms whose images lie 9.7 Å apart. There, at one mean-value k-point, away from Γ, VASP relaxed 17 defect structures with PBEsol, and then, with r²SCAN+rVV10, the best at each charge that the defect held. A relaxation stops, often at its first step in the second functional, once it is predicted to gain under 4 meV more in the first or 8 meV in the second, and that gain is counted. One that runs out of steps may have up to 50 meV left. The size correction (after Kumagai and Oba) uses a static permittivity of 8 to 96 by axis.", "An electron that might trap itself beside it wasn't sought. Only the nearest neighbours are listed, so longer bonds may be left out.", "The remaining notes are on the crystal's structure and ground state.", "The gap in r²SCAN+rVV10 is typically 20 to 30% too narrow, by our tests."], "caution": "Some of these results are doubtful; see the notes after them.", "structure": {"cell": {"a": 3.692, "b": 18.704, "c": 6.313}, "sites": [["In", "4a", 0, 0.164, 0], ["As", "4a", 0, 0.3546, 0.001], ["S", "4a", 0, 0.0803, 0.3419], ["S", "4a", 0, 0.2505, 0.6501], ["S", "4a", 0, 0.4137, 0.3225]], "relaxed_in": "r²SCAN+rVV10", "starting_structure": "a calculated one from the Alexandria database"}, "values": {"host_band_gap_eV": 1.5, "stable_charges": [0, -2], "transition_levels": [{"charges": "0/-2", "above_valence_band_eV": 1.44, "below_conduction_band_eV": 0.05}]}, "ground_state": {"method": "r²SCAN+rVV10", "program": "our DFT code", "energy_above_hull_meV_per_atom": 40, "magnetic_order": "none"}, "notes_on_the_results": {"notes": ["VASP then ran HSE06 on three of the defect's structures and on the perfect cell, with the atoms held. Those are the states that were stable in r²SCAN or might become so, and the hybrid hasn't tested any other charge. The valence-band top is the perfect cell's highest level, moved by r²SCAN's step from its k-point to the true top, and the gap of 1.5 eV is HSE06's by our DFT code.", "As the Fermi level rises through the gap, the defect's charge goes from 0 to −2. (0/−2) lies 1.44 eV above the valence-band top and 0.05 eV below the conduction-band bottom. It takes more than one electron at once (negative U), and there the charge −1 lies 0.25 eV higher. No positive state was found to be stable in the gap.", "Counting from the valence-band top, the study from r²SCAN+rVV10's energies, in the same gap, has (0/−2) at 1.42 eV.", "At a charge of 0, it has 6 S at 2.73 to 2.81 Å, where In had 6 S at 2.60 to 2.74 Å. At a charge of −2, it has 6 S at 2.71 to 2.80 Å and 1 In at 3.25 Å, where In had 6 S at 2.60 to 2.74 Å, and lies 0.3 Å off the site.", "The 4f electrons of Gd are held in the core, so any band edge, level or trapping that they would bring is left out. That near the conduction-band bottom, and at so high a charge, (0/−2) may not lie in the gap at all, given the error of the correction for the cell's size."]}, "run_times": {"this_property": ["Our DFT code, r²SCAN single point, 2 runs (10 atoms): 10 s (40 k-points) and 15 s (200 k-points) on 4 vCPUs (AMD EPYC).", "Our DFT code, r²SCAN single point with band energies, 3 runs (10 atoms, 40 k-points): from 10 s (bands at 8 k-points) to 21 s (bands at 63 k-points) on 4 vCPUs (AMD EPYC), summing to 45 s.", "Our DFT code, HSE06 single point with band energies (10 atoms, 100 k-points, bands at 2 k-points): 2.2 min on 16 vCPUs (Intel Xeon).", "Our DFT code, r²SCAN single point with band energies (10 atoms, 135 k-points, bands at 4 k-points): 17 s on 4 vCPUs (Intel Xeon).", "Our DFT code, r²SCAN DFPT Γ-point phonons, permittivity and Born charges with their ground state (10 atoms, 60 k-points, 240-point k-mesh for the density and further k-points of its own for the field's response): 67 s on 16 vCPUs (Intel Xeon).", "pydefect, finite-size charge corrections, 19 runs: 2 to 5 s each on 4 vCPUs (Intel Xeon), summing to 56 s.", "Its runs, timed or not, include those on the perfect crystal, and the semilocal search for the defect's structures."]}}